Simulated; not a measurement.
{"title": "A matched pair for the selective deposition of Ru: Ru(dmpd)₂, with no inhibitor, on Ru(0001) and on ZrO₂", "precursor": "Ru(dmpd)₂ [bis(2,4-dimethylpentadienyl)ruthenium]", "co-reactant": "H₂ [hydrogen]", "series": ["Selective deposition: each precursor, with no inhibitor, on two surfaces. The first is bare Ru(0001), and the second is hydroxylated monoclinic ZrO₂(-111), with 4.5 bridging OH per nm²", "Selective deposition: Ru(dmpd)₂ [bis(2,4-dimethylpentadienyl)ruthenium], with no inhibitor, on two surfaces. The first is bare Ru(0001), and the second is each member in turn"], "method": "Plane-wave PAW DFT, on periodic slabs. Learned potentials quenched any glass and proposed the poses and paths, and r²SCAN+rVV10 refined the lowest, so it gives the structures, bond lengths and charges. The other functionals' energies are single points on those structures, with hybrids only where the slab has a gap. A lower pose or path may exist, and only a few sorts of first reaction were searched.", "known_errors": "Such calculations failed our test of whether they predict a measured selectivity. A kinetic rule, which we fixed beforehand, turned their energies into a call of growth on one surface, on the other, or with no selectivity. It was right for 22 of 50 published cases (44%), where always saying “no selectivity” is right for 25. Of the 25 selective cases it got 6 and had 3 backwards, and it called 9 of the other 25 selective. Where all the functionals agreed it was right for 19 of 38. On 24 further cases it got 11, as does that same guess. This tests the slabs, the energies and that rule together, and says nothing of any one energy's accuracy. The simpler comparisons of rates that are given here weren't tested themselves, and neither they nor the methods' agreement should be read as a forecast of whether or where a film grows. Each surface is one small, ideal patch, which is taken to stay as it is. A rate is that of the most reactive site that was found, however scarce, so a face with few such sites can seem as reactive as one with many. Steps, grain boundaries, dirt, later reactions, the precursor's decomposition in the gas and the growth of nuclei are left out, so a ratio of first steps' rates isn't a film's selectivity. This method's transition states missed our check against measurements: r²SCAN+rVV10 put 18 of 19, mostly of small molecules on silicon and metals, lower against the gas than experiments do, and was off by 0.38 eV on average (76% of their mean size, or 3.7 decades in a rate at 250 °C), and rev-vdW-DF2 by 0.30 eV (59%). A second check judged r²SCAN+rVV10's mean errors by pass marks that we fixed beforehand. Its measurements are mostly of small molecules, and its desorptions mostly of weakly bound ones, near 200 K. The 55 free-energy barriers to desorption from metals were 22% off, mostly too high, which passes, but is no better than guessing one value for all (rev-vdW-DF2 was 30% off, mostly too low, and misses). Without Au and Ag r²SCAN+rVV10's error is 32%, which would miss. The 31 on bare oxides and graphite were 18% off, which passes (rev-vdW-DF2 was 29% off, and misses). The 20 prefactors of desorption were 1.5 decades off, mostly too high, which only just passes, but is no better than guessing one value for all. The 16 free-energy barriers to a first reaction on metals were 26% off, mostly too low, which misses (rev-vdW-DF2 was 26% off, mostly too low, and misses). The 14 free-energy barriers to a layer's decomposition on metals were 51% off, mostly too high, which misses, and is no better than guessing one value for all (rev-vdW-DF2 was 50% off, and misses). The worst was four times too high, in a perfect layer that left its fragments no free site, and 3 more layers gave no value. The 10 chances that a precursor reacts at a collision were 4.2 decades off, too high in 8, which misses, and is no better than guessing one value for all (rev-vdW-DF2 was 4.0 decades off, too high in 8, and misses). About half of those references are our estimates from the dose that saturates a face, whereas the calculation is for its best site. The 12 chances that H₂ or CH₄ reacts at a collision with a metal were 1.6 decades off, too high in 12, which passes (rev-vdW-DF2 was 1.0 decades off, too high in 10, and passes). The 43 full layers' densities were 27% off, which misses. On metals the outcome was right for 42 of 43 molecules that react on heating, and 18 of 27 that leave whole, which misses. Another 5 of its slowest cases hadn't ended. No rate was checked for a precursor of Mo, Ru or Hf, on a native oxide, or for any precursor on a layer.", "definitions": "Energies are electronic ones, in eV, with no zero-point term. A binding energy, a top and a reaction energy count from the surface and the molecule apart, and are negative where they lie lower. A reaction's top is its highest saddle, or what stands in for one, and its products may lie higher still. Its barrier is that top above the whole molecule's bound state, as it's given. No barrier was searched between that state and the gas or a path's start, so the desorption barrier is taken as the binding's size. A reaction's values are those of the site where its path was followed, and its product may lie lower at another. A table of the fastest reaction's rates takes each method's own fastest at each temperature. A star marks what is bound to the surface, and ·H a molecule or ligand that has taken up a hydrogen.", "rates": {"about": "Rates are by transition-state theory, from each named method's energies on r²SCAN+rVV10's structures, with a value for each temperature. The spread is the range of the methods' logarithms. rev-vdW-DF2 and optB88-vdW are close kin, so their agreement shows little. Gases are ideal, with their translation, rigid rotation, symmetry number and spin. Calculated vibrations are r²SCAN+rVV10's harmonic ones, of the whole molecule and of the surface's light atoms that it engages. A small imaginary one counts as real, and any under 50 cm⁻¹ is raised to that. Estimated vibrations come from a rule of ours, which turns a gas's rigid motions into soft vibrations and is fitted to calculated ones, so their prefactors are only typical ones. On 919 calculated states, most of them outside that fit, it misses the free energy's thermal part by 12% on average (about 13-fold in a rate at 280 °C), and by far more with bulky ligands, so it's shifted to match a like calculated state where there is one. Where H₂ meets a precursor's fragment, the estimate for a top or an added product is instead the median of the like calculated ones, which misses those by 7% on average. Every site is taken to cover 0.2 nm², to match the calculated one, to ignore its neighbours and to trap each molecule that strikes it while it's empty. Desorption follows from that by detailed balance. “At once” marks a constant over kT/h, about 10¹³ s⁻¹, where this theory fails and no spread is given. A reaction's rate is how fast an unreacted site is converted for good, if that were its only reaction. A product can fall back until its by-product leaves, or until a further step uses it up, which is assumed to take a second. Only the time that a site spends unreacted is counted, so a rate can exceed that step's. An H atom that splits off an arriving molecule on a metal is assumed not to return. The rate includes the wait for a molecule, so it can't exceed the collisions, and methods that all reach that limit may still differ on the barrier. Tunnelling, other conformers and a weakly bound molecule's free gliding are left out, so the spread isn't the whole error. These are single steps on an ideal face, and not rates of growth.", "celsius": [150, 250, 350], "pressures_Pa": {"precursor": 10, "co-reactant": 100}}, "surfaces": {"Ru(0001)": {"is": "bare Ru(0001)", "work_function_eV": {"r²SCAN+rVV10": 5.15}}, "ZrO₂": {"is": "hydroxylated monoclinic ZrO₂(-111), with 4.5 bridging OH per nm²", "note": "Every OH bridges two Zr, whereas half of those on the like face of HfO₂ are terminal, so the two differ in their sites as well as their cation.", "slab's_band_edges_from_the_vacuum_eV": {"r²SCAN+rVV10": {"highest_filled": -6.52, "lowest_empty": -2.09}, "HSE06-D3(BJ)": {"highest_filled": -7.22, "lowest_empty": -1.67}}}}, "precursor_on_the_clean_surfaces": {"Ru(0001)": {"cell": "1.01 nm², 64 atoms before the gas, 3×3 k-points and 510 eV", "doubts": ["Some of these results are doubtful; see the notes after them."], "whole_molecule": {"held_by": "3 bonds between its Ru and the face's Ru and 8 bonds between its C and the face's Ru", "shortest_distances_Å": {"its Ru to the face's Ru": 2.62, "its C to the face's Ru": 2.16}, "its_most_stretched_bond": "Ru–C, by 91%", "bader_charge_of_the_bound_molecule_e": -0.93, "binding_energy_eV": {"r²SCAN+rVV10": -3.71, "rev-vdW-DF2": -3.01, "optB88-vdW": -2.71, "spread": "1.00 eV (27%)"}, "vibrations": "calculated", "desorption": {"log10_prefactor_per_second_at_250_C": 19.7, "log10_rate_constant_per_second": {"r²SCAN+rVV10": [-27.1, -18.2, -12.1], "rev-vdW-DF2": [-18.8, -11.4, -6.5], "optB88-vdW": [-15.1, -8.5, -4.0], "spread": [12.0, 9.7, 8.1]}}}, "fastest_reaction_by_r²SCAN+rVV10_at_250_C": {"equation": "Ru(dmpd)₂ → C₁₄H₂₁Ru* + H*, by C–H scission", "doubts": ["Some of these results are doubtful; see the notes after them."], "sort": "scission of one of its C–H bonds", "lengths_at_its_top_Å": {"C–H, parting": 1.42}, "bader_charge_of_the_gas's_atoms_at_its_end_e": -1.31, "barrier_eV": {"r²SCAN+rVV10": 0.06, "rev-vdW-DF2": 0.06, "optB88-vdW": 0.1, "spread": "0.04 eV"}, "top_eV": {"r²SCAN+rVV10": -3.65, "rev-vdW-DF2": -2.96, "optB88-vdW": -2.6, "spread": "1.05 eV (29%)"}, "reaction_energy_eV": {"r²SCAN+rVV10": -4.45, "rev-vdW-DF2": -3.7, "optB88-vdW": -3.37, "spread": "1.08 eV (24%)"}, "vibrations": "calculated", "notes_on_the_results": {"doubts": ["On its path the molecule comes near its periodic image, so the values include that contact.", "Its reaction energy is that of a lower form of the product, to which no way was calculated."]}}, "log10_rate_of_the_fastest_reaction_per_site_per_second": {"r²SCAN+rVV10": [4.2, 4.1, 4.1], "rev-vdW-DF2": [4.2, 4.1, 4.1], "optB88-vdW": [4.2, 4.1, 4.1], "spread": [0.0, 0.0, 0.0]}, "notes_on_the_results": {"doubts": ["The bound molecule comes within 2.5 Å of its periodic image, so its energy includes that contact.", "The bound molecule has a bond far longer than in the gas (Ru–C, by 91%), so it's only loosely called whole. Its binding, and the barriers that count from it, are those of a molecule that has already opened or partly come apart."]}}, "ZrO₂": {"cell": "1.33 nm², 126 atoms before the gas, 1×1 k-points and 540 eV", "whole_molecule": {"held_by": "no bond or hydrogen bond, going by distances", "shortest_distances_Å": {"its C to the face's Zr": 2.93}, "bader_charge_of_the_bound_molecule_e": 0.02, "binding_energy_eV": {"r²SCAN+rVV10": -1.11, "rev-vdW-DF2": -0.87, "optB88-vdW": -1.16, "HSE06-D3(BJ)": -1.32, "ωB97M-V": -1.22, "spread": "0.45 eV (41%)"}, "vibrations": "calculated", "desorption": {"log10_prefactor_per_second_at_250_C": 17.6, "log10_rate_constant_per_second": {"r²SCAN+rVV10": [5.7, 8.0, 9.5], "rev-vdW-DF2": [8.5, 10.3, 11.5], "optB88-vdW": [5.1, 7.5, 9.1], "HSE06-D3(BJ)": [3.2, 6.0, 7.9], "ωB97M-V": [4.4, 6.9, 8.6], "spread": [5.3, 4.3, 3.6]}}}, "fastest_reaction_by_r²SCAN+rVV10_at_250_C": {"equation": "O–H* + Ru(dmpd)₂ → O–Ru(dmpd)* + Hdmpd", "doubts": ["Its rate, and any one energy for its whole equation, let the by-product leave as the product takes its settled form, which has more bonds to the face. No barrier to that was searched for, so the rate is an upper limit."], "sort": "exchange of its dmpd with the face's O–H", "lengths_at_its_top_Å": {"O–H, parting": 1.9, "H–C, forming": 1.12, "Ru–O, forming": 3.03}, "barrier_eV": {"r²SCAN+rVV10": 1.36, "rev-vdW-DF2": 1.28, "optB88-vdW": 1.21, "HSE06-D3(BJ)": 1.53, "ωB97M-V": 1.51, "spread": "0.32 eV (24%)"}, "top_eV": {"r²SCAN+rVV10": 0.24, "rev-vdW-DF2": 0.41, "optB88-vdW": 0.05, "HSE06-D3(BJ)": 0.22, "ωB97M-V": 0.29, "spread": "0.36 eV (150%)"}, "vibrations": "calculated", "log10_prefactor_per_second_at_250_C": 12.2}, "log10_rate_of_the_fastest_reaction_per_site_per_second": {"r²SCAN+rVV10": [-5.4, -4.7, -4.1], "rev-vdW-DF2": [-7.3, -6.2, -5.5], "optB88-vdW": [-3.1, -2.8, -2.6], "HSE06-D3(BJ)": [-6.1, -4.4, -3.9], "ωB97M-V": [-6.2, -5.1, -4.5], "spread": [4.2, 3.4, 2.9]}}}, "co_reactant_on_the_clean_surface": {"Ru(0001)": {"cell": "1.01 nm², 64 atoms before the gas, 3×3 k-points and 510 eV", "doubts": ["Some of these results are doubtful; see the notes after them."], "whole_molecule": {"held_by": "2 bonds between its H and the face's Ru", "shortest_distances_Å": {"its H to the face's Ru": 1.7}, "its_most_stretched_bond": "H–H, by 28%", "bader_charge_of_the_bound_molecule_e": -0.07, "binding_energy_eV": {"r²SCAN+rVV10": -0.68, "rev-vdW-DF2": -0.51, "optB88-vdW": -0.43, "spread": "0.25 eV (37%)"}, "vibrations": "calculated", "desorption": {"log10_prefactor_per_second_at_250_C": 14.7, "log10_rate_constant_per_second": {"r²SCAN+rVV10": [7.1, 8.5, 9.5], "rev-vdW-DF2": [9.1, 10.2, 10.9], "optB88-vdW": [10.1, 11.0, 11.6], "spread": [3.0, 2.5, 2.1]}}}, "fastest_reaction_by_r²SCAN+rVV10_at_250_C": {"equation": "H₂ → H* + H*", "doubts": ["Some of these results are doubtful; see the notes after them."], "sort": "scission of its H–H bond", "lengths_at_its_top_Å": {"H–H, parting": 1.17}, "bader_charge_of_the_gas's_atoms_at_its_end_e": -0.56, "barrier_eV": {"r²SCAN+rVV10": 0.02, "rev-vdW-DF2": 0.03, "optB88-vdW": 0.04, "spread": "0.02 eV"}, "top_eV": {"r²SCAN+rVV10": -0.66, "rev-vdW-DF2": -0.48, "optB88-vdW": -0.38, "spread": "0.28 eV (42%)"}, "reaction_energy_eV": {"r²SCAN+rVV10": -1.38, "rev-vdW-DF2": -1.17, "optB88-vdW": -1.04, "spread": "0.34 eV (25%)"}, "vibrations": "calculated", "notes_on_the_results": {"doubts": ["By r²SCAN+rVV10 at 250 °C its H could return within a second, so its rate holds only if that H is carried off."]}}, "log10_rate_of_the_fastest_reaction_per_site_per_second": {"r²SCAN+rVV10": [6.3, 6.2, 6.2], "rev-vdW-DF2": [6.3, 6.2, 6.2], "optB88-vdW": [6.3, 6.2, 6.2], "spread": [0.0, 0.0, 0.0]}, "notes_on_the_results": {"doubts": ["The bound molecule has a bond far longer than in the gas (H–H, by 28%), so it's only loosely called whole."]}}}, "co_reactant_on_what_the_precursor_leaves_at_250_C": {"ZrO₂": {"the_fragment": "It's the product of O–H* + Ru(dmpd)₂ → O–Ru(dmpd)* + Hdmpd. The fragment is taken as given. By r²SCAN+rVV10 at 250 °C and 10 Pa it forms at 10^-4.7 s⁻¹ for each site. That first reaction has doubts of its own. An atom that is called the face's may be the fragment's.", "cell": "1.33 nm², 144 atoms before the gas, 1×1 k-points and 540 eV", "doubts": ["Some of these results are doubtful; see the notes after them."], "whole_molecule": {"held_by": "2 bonds between its H and the face's Ru", "shortest_distances_Å": {"its H to the face's Ru": 1.73}, "its_most_stretched_bond": "H–H, by 18%", "bader_charge_of_the_bound_molecule_e": -0.06, "binding_energy_eV": {"r²SCAN+rVV10": -0.48, "rev-vdW-DF2": -0.34, "optB88-vdW": -0.27, "HSE06-D3(BJ)": -0.53, "ωB97M-V": -0.5, "spread": "0.26 eV (54%)"}, "vibrations": "calculated"}, "fastest_reaction_by_r²SCAN+rVV10_at_250_C": {"equation": "Ru(dmpd)* + H₂ → RuH(dmpd)* + H*, with that H on an atom that held the fragment", "doubts": ["Some of these results are doubtful; see the notes after them."], "sort": "scission of its H–H bond across the fragment's bond to the face", "lengths_at_its_top_Å": {"H–H, parting": 0.78, "H–O, forming": 3.24, "Ru–H, forming": 1.97}, "bader_charge_of_the_gas's_atoms_at_its_end_e": 0.22, "top_eV": {"r²SCAN+rVV10": 0.41, "rev-vdW-DF2": 0.49, "optB88-vdW": 0.49, "HSE06-D3(BJ)": 0.35, "ωB97M-V": 0.34, "spread": "0.15 eV (37%)"}, "reaction_energy_eV": {"r²SCAN+rVV10": -0.46, "rev-vdW-DF2": -0.26, "optB88-vdW": -0.19, "HSE06-D3(BJ)": -0.62, "ωB97M-V": -0.59, "spread": "0.43 eV (93%)"}, "vibrations": "calculated", "log10_prefactor_per_second_at_250_C": 13.8, "notes_on_the_results": {"doubts": ["By r²SCAN+rVV10 at 250 °C its product mostly falls back, so its rate rests on the assumed further step, and would be higher if that is quicker."]}}, "log10_rate_of_the_fastest_reaction_per_site_per_second": {"r²SCAN+rVV10": [-5.9, -6.6, -7.0], "rev-vdW-DF2": [-8.2, -8.4, -8.6], "optB88-vdW": [-9.0, -9.1, -9.2], "HSE06-D3(BJ)": [-3.9, -5.0, -5.7], "ωB97M-V": [-4.3, -5.3, -6.0], "spread": [5.1, 4.1, 3.5]}, "other_reactions": [{"equation": "Ru(dmpd)* + H₂ → RuH* + Hdmpd", "r²SCAN+rVV10": {"top_eV": 0.44, "reaction_energy_with_the_by_product_in_the_gas_eV": 3.31, "the_same_with_the_product_settled_to_a_lower_form_which_the_rates_do_not_use_eV": 2.27}, "notes_on_the_results": {"doubts": ["At 250 °C its product mostly falls back."]}}], "notes_on_the_results": {"doubts": ["The face has rearranged under the bound molecule, in that 1 of its Ru–O bonds parted. The binding includes that, and no barrier to it was searched for.", "D3's coefficients for Ru switch near these structures, by a step of about 0.13 eV for each such atom, so HSE06-D3(BJ)'s values are less sure."]}}}, "comparison": {"about": "These are calculated steps on ideal slabs, and no forecast of whether or where a film grows, even where the methods agree. A rule that we built on such steps called 22 of 50 published cases of selective deposition rightly (44%), where always saying “no selectivity” gets 25. What follows comes from the same states as the rates above. The precursor's uptake is how often an empty site gains it for at least a second. Where the bound molecule stays that long, every collision is assumed to count, less any that a calculated saddle before that state turns back. Otherwise it's the collisions times the chance of its likeliest reaction that leaves its central atom there. It has a range where a product can fall back or carry that atom off, or where the whole molecule, if it ignored its neighbours, would fill most sites but leaves within a second, as the further step that uses that state up takes a second or no time. Where r²SCAN+rVV10 has a by-product leave within that second, its calculated exit is the further step, and gives no range.", "log10_of_the_precursor's_uptake_on_Ru(0001)_over_that_on_ZrO₂": {"r²SCAN+rVV10": [9.6, 8.8, 8.2], "rev-vdW-DF2": [11.5, 10.4, 9.5], "optB88-vdW": [7.3, 6.9, 6.7], "spread": [4.2, 3.5, 2.8]}, "at_250_C": "By r²SCAN+rVV10, on Ru(0001) the precursor binds by 3.7 eV and stays, and is assumed to be taken up at every collision, which is an upper limit, as any barrier on its way in is left out. On Ru(0001) its bound state already has a bond far longer than in the gas, and so is partly reacted. On ZrO₂ the precursor is taken up by reacting (O–H* + Ru(dmpd)₂ → O–Ru(dmpd)* + Hdmpd), at about 10^-5 s⁻¹. On ZrO₂ part of that reaction's way has no calculated top, so the rate may be too high. Its calculated uptake is at least tenfold faster on Ru(0001) by all 3 methods."}}